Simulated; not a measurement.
{"formula": "CsScThSe5", "space_group": "Cmcm", "property": "relaxed structure and formation energy", "method": {"name": "r²SCAN+rVV10", "program": "our DFT code"}, "notes": ["A learned potential took the relaxation's first steps, and DFT finished it. No distortion of lower symmetry was looked for, except any that an order of spins or orbitals brings, so the crystal may be unstable against one.", "The values with spin–orbit coupling rest on a further run, with no atom moved. All the others leave it out. In our tests on ThN and ThTe, the coupling raised the formation energy by 0.01 eV per atom in our DFT code, but by 0.06 and 0.03 in VASP.", "The hull is built from a list of measured and predicted phases of these elements, in the same method. Most of those were relaxed by a learned potential and then loosely by DFT, which in a few left the potential's cell as it was.", "In our tests the cohesive energies of 22 transition metals missed by 0.4 eV per atom on average, and a compound carries its elements' errors in proportion.", "In our tests the cohesive energies of Th to Cm missed by up to 1 eV per atom.", "A label such as Se1 counts that element's sites, in the structure's order.", "The formation energy is relative to bcc Cs, hcp Sc (ferromagnetic in r²SCAN+rVV10, unlike the real metal; the moments lower that metal by about 40 meV per Sc atom), fcc Th and trigonal Se.", "Our list of phases has no other structure of this formula, so none was compared.", "Thorium has no stable isotope, so this crystal is radioactive.", "The gap in r²SCAN+rVV10 is typically 20 to 30% too narrow, by our tests."], "structure": {"cell": {"a": 4.101, "b": 21.636, "c": 10.642}, "sites": [["Cs", "4c", 0, 0.1585, 0.25], ["Sc", "4a", 0, 0, 0], ["Th", "4c", 0, 0.3797, 0.25], ["Se", "4c", 0, 0.9784, 0.25], ["Se", "8f", 0, 0.2057, 0.6378], ["Se", "8f", 0, 0.4169, 0.5187]], "relaxed_in": "r²SCAN+rVV10", "before_relaxation": {"source": "a guess, made by putting other elements into another crystal's structure, and relaxing or resizing it with learned potentials", "space_group": "Cmcm", "cell": {"a": 4.117, "b": 21.949, "c": 10.803}, "sites": [["Cs", "4c", 0, 0.1572, 0.25], ["Sc", "4a", 0, 0, 0], ["Th", "4c", 0, 0.3805, 0.25], ["Se", "4c", 0, 0.9781, 0.25], ["Se", "8f", 0, 0.2046, 0.6396], ["Se", "8f", 0, 0.4173, 0.5169]]}}, "values": {"formation_energy_eV_per_atom": -1.762, "energy_above_hull_meV_per_atom": 0, "cohesive_energy_eV_per_atom": 4.87, "band_gap_eV": 1.65, "gap_is_direct": false, "least_direct_gap_eV": 1.77, "density_g_per_cm3": 5.66, "volume_Å3_per_atom": 29.5, "magnetic_order": "none", "formation_energy_with_spin_orbit_eV_per_atom": -1.76, "band_gap_with_spin_orbit_eV": 1.6, "least_direct_gap_with_spin_orbit_eV": 1.7, "dimensions_of_bonding": 3, "is_polar": false, "nearest_neighbours_Å": {"Se–Se": 2.39, "Sc–Se": 2.7, "Th–Se": 2.96, "Cs–Se": 3.59}, "neighbours": {"Cs": "11 Se at 3.59 to 4.25 Å and 2 Cs at 4.10 Å", "Sc": "6 Se (2 at 2.70 and 4 at 2.73 Å) [ScSe₆ octahedron, angles 83 to 97°]", "Th": "8 Se (2 at 2.96, 2 at 2.97 and 4 at 3.01 Å)", "Se1": "2 Sc at 2.70 Å, 2 Th at 2.96 Å and 1 Cs at 3.89 Å", "Se2": "1 Se at 2.39 Å, 2 Th at 3.01 Å and 3 Cs (2 at 3.78 and 1 at 4.25 Å)", "Se3": "2 Sc at 2.73 Å, 1 Th at 2.97 Å and 2 Cs at 3.59 Å"}, "lowest_mixture_of_other_formulas": [{"formula": "CsTh2Se6", "space_group": "Immm", "share_of_atoms": 0.562, "formation_energy_eV_per_atom": -1.708, "structure_is_from": "OQMD"}, {"formula": "CsSc3Se5", "space_group": "Pnma", "share_of_atoms": 0.375, "formation_energy_eV_per_atom": -1.97, "structure_is_by_analogy": true}, {"formula": "Cs2Se5", "space_group": "P2_12_12_1", "share_of_atoms": 0.036, "formation_energy_eV_per_atom": -0.75, "structure_is_from": "the Materials Project"}, {"formula": "Cs2Se3", "space_group": "Cmc2_1", "share_of_atoms": 0.026, "formation_energy_eV_per_atom": -1.013, "structure_is_from": "the Materials Project"}], "energy_above_that_mixture_meV_per_atom": -8}, "notes_on_the_results": {"notes": ["Through its 6 Se, Sc shares edges with 2 Sc and 4 Th, and corners with 2 Sc (Sc–Se–Sc 160°). Through its 8 Se, Th shares faces with 2 Th, and edges with 4 Sc. That count leaves out Cs.", "The relaxed crystal is itself among the listed phases, one built by analogy with a form of CsScUSe₅.", "No moments survive from a start with parallel spins.", "The band gap is indirect, from Γ to the zone-boundary point k = (0, 1, 0). At their nearest, the two edges' k-points lie 0.29 Å⁻¹ apart. The least direct gap lies at the zone-boundary point k = (0, 1, 0). Here k is in the reciprocal axes of the conventional cell."], "on_the_method": {"known_error": "On compounds with a large volume per atom in our tests, it missed measured formation enthalpies by 0.06 eV per atom and volumes by 1.7% on average. Its competing phases and elements may have used any of our builds. Put on one zero, their energies agreed within 0.13 meV per atom in nine of ten, but about one magnetic run in fifty ended in another state."}}, "run_times": {"relaxation_and_ground_state": ["The learned potential PET-MAD, first guess at the structure, which DFT may not use (16 atoms): 9 s on 4 vCPUs (Intel Xeon).", "Our DFT code, r²SCAN+rVV10 single point, 3 runs (16 atoms): from 29 s (20 k-points) to 53 s (80 k-points) on 4 vCPUs (Intel Xeon), summing to 2.2 min.", "Our DFT code, r²SCAN+rVV10 relaxation (16 atoms, 24 k-points, 7 steps): 16 s on 16 vCPUs (Intel Xeon).", "Our DFT code, r²SCAN+rVV10 single point with band energies (16 atoms, 24 k-points, bands at 48 k-points): 8 s on 16 vCPUs (AMD EPYC).", "Our DFT code, r²SCAN+rVV10 single point with band energies (16 atoms, 24 k-points, bands at 8 k-points): 41 s on 4 vCPUs (Intel Xeon).", "Our DFT code, r²SCAN+rVV10+SOC single point with band energies (16 atoms, 20 k-points, bands at 11 k-points): 33 s on 16 vCPUs (Intel Xeon).", "Together these used 27 vCPU-minutes."]}}